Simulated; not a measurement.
{"formula": "C10H22Cl2CuN2", "space_group": "C2", "property": "band gap and magnetic moments under pressure", "method": {"name": "r²SCAN+rVV10, from cells of slightly less and more volume with the shape and atoms relaxed, at 0 K", "program": "dft", "known_error": "In our tests of r²SCAN on nine mostly stiff crystals without moments, the gap's dE/d ln V was on average 1.0 eV from the measured one and its dE/dP 7 meV per GPa, though a soft crystal's error per GPa can be many times that, and those tests say nothing of a magnet's slopes."}, "notes": ["Its molecules, chains or layers are only weakly bound to one another, so the modulus, and any slope per GPa, is rough.", "The remaining notes are on the crystal's structure and ground state.", "r²SCAN binds monovalent Cu in halides too weakly against divalent Cu and the metal, by 0.3 to 0.5 eV for each Cu atom in our tests against measurement. So it makes the real CuCl, CuBr and CuI unstable, and halides with less Cu too stable.", "Without a U, the gap in r²SCAN+rVV10 of a compound with moments on an open d shell can be several times too narrow.", "r²SCAN+rVV10 can choose the wrong magnetic order, or give one to a crystal that really has none."], "caution": "Some of these results are doubtful; see the notes after them.", "structure": {"cell": {"a": 8.407, "b": 10.489, "c": 7.911, "beta": 117.52}, "sites": [["N", "4c", 0.1155, -0.001, 0.1946], ["H", "4c", 0.0242, 0.2434, 0.2628], ["H", "4c", 0.024, 0.9069, 0.367], ["H", "4c", 0.0982, 0.0662, 0.4373], ["H", "4c", 0.1127, 0.0374, 0.7641], ["H", "4c", 0.1152, 0.4457, 0.1696], ["H", "4c", 0.1189, 0.4759, 0.7626], ["H", "4c", 0.1396, 0.5526, 0.5737], ["H", "4c", 0.1952, 0.1189, 0.0379], ["H", "4c", 0.1939, 0.3602, 0.0318], ["H", "4c", 0.177, 0.3852, 0.608], ["H", "4c", 0.2554, 0.2404, 0.328], ["Cu", "2a", 0, 0.8536, 0], ["C", "4c", 0.0245, 0.0031, 0.3158], ["C", "4c", 0.0935, 0.3594, 0.0844], ["C", "4c", 0.0922, 0.1207, 0.0863], ["C", "4c", 0.1212, 0.241, 0.2064], ["C", "4c", 0.1922, 0.4764, 0.6796], ["Cl", "4c", 0.0972, 0.703, 0.23]], "relaxed_in": "r²SCAN+rVV10", "starting_structure": "a measured one from the Crystallography Open Database"}, "values": {"gap_slope_with_pressure_meV_per_GPa": -5.4, "gap_slope_with_log_volume_eV": 0.09, "least_direct_gap_slope_with_log_volume_eV": 0.03, "log_moment_slope_with_log_volume": null, "hydrostatic_bulk_modulus_GPa": 15.8}, "ground_state": {"method": "r²SCAN+rVV10", "program": "dft", "energy_above_hull_meV_per_atom": 134, "band_gap_eV": 1.32, "magnetic_order": "antiferromagnetic"}, "notes_on_the_results": {"notes": ["With 2% less and more volume (steps of 0.02 in ln V), and the shape and atoms relaxed, in the same magnetic order, the pressure changes by +0.34 and −0.29 GPa, which is a bulk modulus of 15.8 GPa. Each 1% of volume changes a by 0.45%, b by 0.24% and c by 0.39%, and the angles too.", "The r²SCAN+rVV10 gap changes by −2 meV when squeezed and by +2 meV when stretched, so dE/d ln V is 0.09 eV and dE/dP is −5.4 meV per GPa.", "The least direct gap changes by −1 meV when squeezed and by 0 meV when stretched, so its dE/d ln V is 0.03 eV and its dE/dP is −1.8 meV per GPa.", "The moments are too weak for a slope, at 0.031 μB per atom. From the squeezed cell to the stretched one, the integral of the spin density's size is 0.031, 0.031 and 0.031 μB per atom.", "Its elastic constants didn't settle whether the structure is mechanically stable, and these results are for it with its symmetry kept.", "A slope of under 1 eV in the volume is within the method's error, so even its sign is unsure.", "The remaining notes are on the crystal's structure and ground state.", "Its volume ends 7% smaller than in the measured structure from which it began. The calculation leaves out thermal and zero-point expansion."]}, "run_times": {"this_property": ["r²SCAN+rVV10 relaxation in a fixed cell, 9 runs (74 atoms, 72 k-points, spin-polarised): from 76 s (2 steps) to 4.4 min (7 steps) on 16 vCPUs, summing to 20 min.", "r²SCAN+rVV10 single point with band energies, 3 runs (74 atoms, 72 k-points, spin-polarised): from 57 s (bands at 36 k-points) to 1.7 min (bands at 52 k-points) on 16 vCPUs (AMD EPYC), summing to 4.0 min.", "Together these used 6.4 vCPU-hours."]}}